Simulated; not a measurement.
{"material": "amorphous Ga₂₆Te₃₈Se₃₆", "family": "infrared chalcogenide glasses", "design": {"base": "Te", "second": "Ga", "second_percent": 26, "third": "Se", "third_percent": 36, "fourth": null, "fourth_percent": 0}, "nominal_atomic_percent": {"Ga": 26.0, "Se": 36.0, "Te": 38.0}, "method": "A learned potential (a NEP) cooled 6 melts of about 100 atoms (starting temperature 1200 K) at 0.7 K/ps, under 0.3 GPa, and another, PET-MAD, annealed them. r²SCAN+rVV10 then relaxed each glass's atoms and volume at 0 K. The melts were cooled under a load, which was chosen to bring six trial glasses near their measured densities. So fast a quench leaves more disorder than a real glass has, and the composition may really crystallise or unmix. VASP then calculated the cells in r²SCAN+rVV10 at one k-point, without spin. A cell counts as relaxed if no force is over 0.15 eV/Å. A learned potential proposes how the ions follow a strain or a field, and directions in which it slides are pinned. That can leave one cell's modulus a fifth too high. The moduli are Voigt's averages, an upper bound. Neighbours are counted within 0.4 Å of the sum of their covalent radii but not across four-membered rings, and their means are over the atoms. The mean bond length averages each kind of bond's median. The formation energy is from the elements' crystals and molecules, whose runs had their own cutoff and k-meshes, with no correction. The electrons' responses are plain r²SCAN's. The spectrum is of independent electrons on a finer mesh, with the empty bands raised by HSE06's shift. Tauc's line is fitted where α is 100,000 to 400,000 per cm. The index is at 1550 nm, from that spectrum alone. The index leaves out the defects' absorption, below the Tauc gap or under 0.25 eV in r²SCAN. A nearly gapless cell's index can be a fifth from the others'.", "check_against_measurements": {"summary": "Against measurements on chalcogenide films and glasses, this method's mean error, and its root-mean-square error in a change, were: density 3% low and 4% (32 cases, and 1 with no value); Young's modulus 14% low and 20% (32 cases); index 7% high and 11% (18 cases); dielectric constant κ 4% high and 24% (8 cases, and 2 with no value); Tauc gap 22% low and 29% (27 cases). Over amorphous materials of all sorts, they were 1% high and 2% for 50 bond lengths, and 1% high and 13% for 53 coordination numbers. Between like materials the Tauc gap did no better than predicting no change. There were too few cases to judge dielectric constant κ. No formation energy or thermal conductivity was compared.", "properties": {"density": {"bar": "met", "least_change_taken_as_resolved": "10%"}, "Young's modulus": {"bar": "missed, with an error in a change of 20%, against a bar of 13% and 44% for predicting no change", "least_change_taken_as_resolved": "22%"}, "refractive index": {"bar": "missed, with an error in a change of 11%, against a bar of 3.5% and 22% for predicting no change", "least_change_taken_as_resolved": "13%"}, "mean bond length": {"bar": "missed, with an error in a change of 2.7% among films, against a bar of 2% and 22% for predicting no change", "least_change_taken_as_resolved": "4%"}, "mean coordination number": {"bar": "missed, with an error in a change of 13% (15% among films), against a bar of 10% and 69% for predicting no change", "least_change_taken_as_resolved": "17%"}}, "failed": {"Tauc gap, between like materials": "an error in a change of 29%, against a bar of 9% and 24% for predicting no change"}}, "remarks": ["Tauc's line is fitted to the cells' mean r²SCAN spectrum of independent electrons, raised by that much, where α is 100,000 to 400,000 cm⁻¹."], "density_g_per_cm3": {"mean": 5.107, "standard_error": 0.024, "cells": 6}, "youngs_modulus_gpa": {"mean": 23.515, "standard_error": 0.432, "cells": 6}, "refractive_index": {"mean": 3.371, "standard_error": 0.053, "cells": 4}, "tauc_gap_ev": {"mean": 0.921, "standard_error": 0.055, "cells": 4}, "mean_coordination": {"mean": 2.847, "standard_error": 0.008, "cells": 6}, "mean_bond_length_angstrom": {"mean": 2.563, "standard_error": 0.004, "cells": 6}, "formation_energy_ev_per_atom": {"mean": -0.309, "standard_error": 0.003, "cells": 6}, "reuss_lower_bound_on_youngs_modulus_gpa": 21.722, "neighbours": {"Ga": {"Se": {"number": 2.949, "median_distance_angstrom": 2.434}, "Te": {"number": 1.051, "median_distance_angstrom": 2.652}}, "Se": {"Ga": {"number": 2.13, "median_distance_angstrom": 2.434}, "Se": {"number": 0.037, "median_distance_angstrom": 2.377}, "Te": {"number": 0.296, "median_distance_angstrom": 2.611}}, "Te": {"Ga": {"number": 0.719, "median_distance_angstrom": 2.652}, "Se": {"number": 0.281, "median_distance_angstrom": 2.611}, "Te": {"number": 1.421, "median_distance_angstrom": 2.824}}}, "spectrum": {"note": "Near and below the gap it includes the defect states that so fast a quench leaves.", "photon_energy_ev": [0.4, 0.9, 1.4, 1.9, 2.4, 2.9, 3.4, 3.9], "epsilon_2": [0.0, 2.571, 3.45, 5.715, 8.307, 9.409, 9.398, 8.605]}, "notes_on_the_results": {"remarks": ["Cell 1 gave no response to a field. Its gap in r²SCAN is under 0.25 eV, which is too narrow for a finite field.", "Cell 2 gave no response to a field. Its gap in r²SCAN is under 0.25 eV, which is too narrow for a finite field.", "Cell 3 gave no response to a field. Its gap in r²SCAN is under 0.25 eV, which is too narrow for a finite field.", "Cell 4 gave no response to a field. Its gap in r²SCAN is under 0.25 eV, which is too narrow for a finite field.", "HSE06's highest filled and lowest empty levels at Γ, which may be a defect's, lie 0.19, 0.39, 0.22, 0.30 eV apart in the cells. It puts the six levels on each side of the gap 0.37 eV further apart, on average, than r²SCAN does.", "The cells' own indices are 3.474, 3.245, 3.439, 3.320, and those cells' mean density is 5.088 g/cm³."]}, "run_times": ["melt and quench on a learned NEP in LAMMPS, and an anneal on PET-MAD-S 1.6, 6 runs (100 atoms): 704 to 788 s each on 4 vCPUs (Intel Xeon).", "r²SCAN+rVV10 relaxation in VASP, 6 runs (100 atoms): 696 to 1,916 s each on 16 vCPUs (AMD EPYC).", "a step, with no result, 4 runs: 117 to 177 s each on 16 vCPUs (AMD EPYC).", "r²SCAN+rVV10 elastic constants in VASP, 6 runs (100 atoms): 931 to 1,435 s each on 16 vCPUs (AMD EPYC, Intel Xeon).", "HSE06 levels in VASP, 4 runs (100 atoms): 170 to 268 s each on 16 vCPUs (AMD EPYC).", "r²SCAN optical spectrum in VASP, 4 runs (100 atoms): 642 to 1,372 s each on 16 vCPUs (AMD EPYC, Intel Xeon)."]}